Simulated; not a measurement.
{"series": "on hydroxylated monoclinic ZrO₂(-111), with 4.5 bridging OH per nm²: Zr(NMe₂)₄ loses one NMe₂ after another, the first as it arrives from the gas", "what_changes": "the number of ligands already lost", "about": "These values are gathered from the members' own records, and the series may have further members that aren't given here. A pair of members is compared in the methods that have both. The methods disagree on it if two put it in opposite orders, each by more than any stated margin, and it's otherwise too close to tell if one is within that margin. Signs are counted likewise. A percentage is null where the mean size is within the margin. Agreement between methods doesn't show that they're right.", "quantities": [{"quantity": "the barrier from the lowest earlier minimum on the surface to the saddle, in eV", "methods_and_checks": ["Plane-wave PAW DFT on slabs in the DFT code, with no zero-point terms. A learned potential proposed the structures, r²SCAN+rVV10 converged them, and any other method is a single point on those. This sort of step missed our check against measurements. Against 4 measured apparent activation energies, of silanes with silica's OH and of water with Al–CH₃, with zero-point terms added, r²SCAN+rVV10 was off by 0.27 eV on average (31% of their mean size), and too low in 2. On the same structures the error was 0.26 eV (30%) in HSE06-D3(BJ), 0.28 eV (33%) in rev-vdW-DF2, 0.48 eV (56%) in RPBE. Of 5 differences over 0.3 eV between those cases, r²SCAN+rVV10 had the right sign in 3, and was off by 0.45 eV (55%) on average. One reference was measured in supercritical CO₂, and one is our slope through two measured rates. No barrier of a metal precursor, or on a nitride, was checked. As a rough test of energies, one molecule's ligand exchanges in r²SCAN+rVV10 released this share of a whole cycle's measured heat, which includes the film's condensation: 72% for Al₂O₃. RPBE has no dispersion term, so can put a state that dispersion binds, as it does a large adsorbed molecule, far too high. The methods' agreement is therefore also counted without it."], "members": [{"member": "0", "note": "Its value was withheld."}, {"member": "1", "note": "Its own record lists a doubt. Its largest rise ends at a product far above its lowest.", "r²SCAN+rVV10": 1.2, "HSE06-D3(BJ)": 1.26, "rev-vdW-DF2": 1.09, "RPBE": 0.85, "ωB97M-V": 1.39}, {"member": "2", "note": "Its own record lists a doubt. Its largest rise ends at a product far above its lowest.", "r²SCAN+rVV10": 0.72, "HSE06-D3(BJ)": 0.69, "rev-vdW-DF2": 0.66, "RPBE": 0.77, "ωB97M-V": 0.88}], "agreement": {"margin": 0.03, "all methods but RPBE": {"on_each_member's_sign": {"agree": 2, "disagree": 0}, "on_each_pair's_order": {"agree": 1, "disagree": 0}}, "all methods": {"on_each_member's_sign": {"agree": 2, "disagree": 0}, "on_each_pair's_order": {"agree": 1, "disagree": 0}}, "HSE06-D3(BJ) against r²SCAN+rVV10": {"on_each_member's_sign": {"agree": 2, "disagree": 0}, "on_each_pair's_order": {"agree": 1, "disagree": 0}, "mean_difference": 0.015, "mean_absolute_difference_as_percent_of_the_mean_size": 4.7, "mean_absolute_difference_in_changes_between_members_as_percent_of_their_mean_size": 18.8}, "rev-vdW-DF2 against r²SCAN+rVV10": {"on_each_member's_sign": {"agree": 2, "disagree": 0}, "on_each_pair's_order": {"agree": 1, "disagree": 0}, "mean_difference": -0.085, "mean_absolute_difference_as_percent_of_the_mean_size": 8.9, "mean_absolute_difference_in_changes_between_members_as_percent_of_their_mean_size": 10.4}, "ωB97M-V against r²SCAN+rVV10": {"on_each_member's_sign": {"agree": 2, "disagree": 0}, "on_each_pair's_order": {"agree": 1, "disagree": 0}, "mean_difference": 0.175, "mean_absolute_difference_as_percent_of_the_mean_size": 18.2, "mean_absolute_difference_in_changes_between_members_as_percent_of_their_mean_size": 6.2}, "RPBE against r²SCAN+rVV10": {"on_each_member's_sign": {"agree": 2, "disagree": 0}, "on_each_pair's_order": {"agree": 1, "disagree": 0}, "mean_difference": -0.15, "mean_absolute_difference_as_percent_of_the_mean_size": 20.8, "mean_absolute_difference_in_changes_between_members_as_percent_of_their_mean_size": 83.3}}}, {"quantity": "the largest rise on the whole way from the reactants to the products, any desorption included, in eV", "methods_and_checks": ["Plane-wave PAW DFT on slabs in the DFT code, with no zero-point terms. A learned potential proposed the structures, r²SCAN+rVV10 converged them, and any other method is a single point on those. This sort of step missed our check against measurements. Against 4 measured apparent activation energies, of silanes with silica's OH and of water with Al–CH₃, with zero-point terms added, r²SCAN+rVV10 was off by 0.27 eV on average (31% of their mean size), and too low in 2. On the same structures the error was 0.26 eV (30%) in HSE06-D3(BJ), 0.28 eV (33%) in rev-vdW-DF2, 0.48 eV (56%) in RPBE. Of 5 differences over 0.3 eV between those cases, r²SCAN+rVV10 had the right sign in 3, and was off by 0.45 eV (55%) on average. One reference was measured in supercritical CO₂, and one is our slope through two measured rates. No barrier of a metal precursor, or on a nitride, was checked. As a rough test of energies, one molecule's ligand exchanges in r²SCAN+rVV10 released this share of a whole cycle's measured heat, which includes the film's condensation: 72% for Al₂O₃. RPBE has no dispersion term, so can put a state that dispersion binds, as it does a large adsorbed molecule, far too high. The methods' agreement is therefore also counted without it."], "members": [{"member": "0", "note": "Its own record lists a doubt. Its largest rise ends at a product far above its lowest.", "r²SCAN+rVV10": 0.73, "HSE06-D3(BJ)": 0.64, "rev-vdW-DF2": 0.59, "RPBE": 1.14, "ωB97M-V": 0.78}, {"member": "1", "note": "Other bonds changed too, so its value isn't this step's."}, {"member": "2", "note": "Its own record lists a doubt. Its largest rise ends at a product far above its lowest.", "r²SCAN+rVV10": 1.79, "HSE06-D3(BJ)": 1.8, "rev-vdW-DF2": 1.63, "RPBE": 1.09, "ωB97M-V": 1.9}], "agreement": {"margin": 0.03, "all methods but RPBE": {"on_each_member's_sign": {"agree": 2, "disagree": 0}, "on_each_pair's_order": {"agree": 1, "disagree": 0}}, "all methods": {"on_each_member's_sign": {"agree": 2, "disagree": 0}, "on_each_pair's_order": {"agree": 0, "disagree": 1}}, "HSE06-D3(BJ) against r²SCAN+rVV10": {"on_each_member's_sign": {"agree": 2, "disagree": 0}, "on_each_pair's_order": {"agree": 1, "disagree": 0}, "mean_difference": -0.04, "mean_absolute_difference_as_percent_of_the_mean_size": 4.0, "mean_absolute_difference_in_changes_between_members_as_percent_of_their_mean_size": 9.4}, "rev-vdW-DF2 against r²SCAN+rVV10": {"on_each_member's_sign": {"agree": 2, "disagree": 0}, "on_each_pair's_order": {"agree": 1, "disagree": 0}, "mean_difference": -0.15, "mean_absolute_difference_as_percent_of_the_mean_size": 11.9, "mean_absolute_difference_in_changes_between_members_as_percent_of_their_mean_size": 1.9}, "ωB97M-V against r²SCAN+rVV10": {"on_each_member's_sign": {"agree": 2, "disagree": 0}, "on_each_pair's_order": {"agree": 1, "disagree": 0}, "mean_difference": 0.08, "mean_absolute_difference_as_percent_of_the_mean_size": 6.3, "mean_absolute_difference_in_changes_between_members_as_percent_of_their_mean_size": 5.7}, "RPBE against r²SCAN+rVV10": {"on_each_member's_sign": {"agree": 2, "disagree": 0}, "on_each_pair's_order": {"agree": 0, "disagree": 1}, "mean_difference": -0.145, "mean_absolute_difference_as_percent_of_the_mean_size": 44.0, "mean_absolute_difference_in_changes_between_members_as_percent_of_their_mean_size": 104.7}}}, {"quantity": "the reaction energy, in eV", "methods_and_checks": ["Plane-wave PAW DFT on slabs in the DFT code, with no zero-point terms. A learned potential proposed the structures, r²SCAN+rVV10 converged them, and any other method is a single point on those. This sort of step missed our check against measurements. Against 4 measured apparent activation energies, of silanes with silica's OH and of water with Al–CH₃, with zero-point terms added, r²SCAN+rVV10 was off by 0.27 eV on average (31% of their mean size), and too low in 2. On the same structures the error was 0.26 eV (30%) in HSE06-D3(BJ), 0.28 eV (33%) in rev-vdW-DF2, 0.48 eV (56%) in RPBE. Of 5 differences over 0.3 eV between those cases, r²SCAN+rVV10 had the right sign in 3, and was off by 0.45 eV (55%) on average. One reference was measured in supercritical CO₂, and one is our slope through two measured rates. No barrier of a metal precursor, or on a nitride, was checked. As a rough test of energies, one molecule's ligand exchanges in r²SCAN+rVV10 released this share of a whole cycle's measured heat, which includes the film's condensation: 72% for Al₂O₃. RPBE has no dispersion term, so can put a state that dispersion binds, as it does a large adsorbed molecule, far too high. The methods' agreement is therefore also counted without it."], "members": [{"member": "0", "note": "Its own record lists a doubt. Its largest rise ends at a product far above its lowest.", "r²SCAN+rVV10": -3.22, "HSE06-D3(BJ)": -3.55, "rev-vdW-DF2": -2.76, "RPBE": -0.88, "ωB97M-V": -3.42}, {"member": "1", "note": "Its own record lists a doubt. Its largest rise ends at a product far above its lowest.", "r²SCAN+rVV10": 0.64, "HSE06-D3(BJ)": 0.68, "rev-vdW-DF2": 0.42, "RPBE": -0.89, "ωB97M-V": 0.68}, {"member": "2", "note": "Its own record lists a doubt. Its largest rise ends at a product far above its lowest.", "r²SCAN+rVV10": 1.03, "HSE06-D3(BJ)": 1.07, "rev-vdW-DF2": 0.85, "RPBE": -0.2, "ωB97M-V": 1.11}], "agreement": {"margin": 0.03, "all methods but RPBE": {"on_each_member's_sign": {"agree": 3, "disagree": 0}, "on_each_pair's_order": {"agree": 3, "disagree": 0}}, "all methods": {"on_each_member's_sign": {"agree": 1, "disagree": 2}, "on_each_pair's_order": {"agree": 2, "disagree": 0, "too_close_to_tell": 1}}, "HSE06-D3(BJ) against r²SCAN+rVV10": {"on_each_member's_sign": {"agree": 3, "disagree": 0}, "on_each_pair's_order": {"agree": 3, "disagree": 0}, "mean_difference": -0.0833, "mean_absolute_difference_as_percent_of_the_mean_size": 8.4, "mean_absolute_difference_in_changes_between_members_as_percent_of_their_mean_size": 8.7}, "rev-vdW-DF2 against r²SCAN+rVV10": {"on_each_member's_sign": {"agree": 3, "disagree": 0}, "on_each_pair's_order": {"agree": 3, "disagree": 0}, "mean_difference": 0.02, "mean_absolute_difference_as_percent_of_the_mean_size": 17.6, "mean_absolute_difference_in_changes_between_members_as_percent_of_their_mean_size": 16.0}, "ωB97M-V against r²SCAN+rVV10": {"on_each_member's_sign": {"agree": 3, "disagree": 0}, "on_each_pair's_order": {"agree": 3, "disagree": 0}, "mean_difference": -0.0267, "mean_absolute_difference_as_percent_of_the_mean_size": 6.5, "mean_absolute_difference_in_changes_between_members_as_percent_of_their_mean_size": 6.6}, "RPBE against r²SCAN+rVV10": {"on_each_member's_sign": {"agree": 1, "disagree": 2}, "on_each_pair's_order": {"agree": 2, "disagree": 0, "too_close_to_tell": 1}, "mean_difference": -0.14, "mean_absolute_difference_as_percent_of_the_mean_size": 104.3, "mean_absolute_difference_in_changes_between_members_as_percent_of_their_mean_size": 91.1}}}]}